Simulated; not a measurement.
{"material": "amorphous Y₀.₈Al₀.₂O₁.₅ on GaN", "family": "amorphous insulators on GaN and silicon carbide", "design": {"channel": "GaN", "host": "Y", "guest": "Al", "share": 0.2, "nitrogen": 0}, "what": "band alignment of amorphous Y₀.₈Al₀.₂O₁.₅ on GaN(0001)", "method": "The line-up is the mean of 10 stacks in r²SCAN, and the insulator's edges are the median of 6 vibrating cells in dielectric-dependent PBE0. All were quenched with the learned potential PET-MAD. The channel's edges are HSE06's, with spin–orbit coupling. The code is our DFT code, but for the channel's lattice and spin–orbit shift and the permittivity, which are VASP's. The interfaces are abrupt, with no interlayer. A stack has a gap if r²SCAN gives it over 0.3 eV at its one k-point. The others are averaged in, and the barriers are unsound if they are the majority. The optical permittivity is from r²SCAN in VASP.", "check_against_measurements": {"summary": "Barriers for holes were compared with 18 photoemission values from three groups, mostly of simple oxides on GaN. A change of insulator within one group's values was 0.63 eV off, against 1.03 eV for predicting no change, but among the metal oxides alone it was hardly better than predicting no change. Barriers for electrons failed the same check (1.6 eV off, no better than no change), and oxynitrides, the interface's own dipole and the other properties are unchecked.", "properties": {"barrier for holes": {"bar": "missed, with an error in a change of 0.63 eV, where 0.5 was allowed and predicting no change gives 1.03", "least_change_taken_as_resolved": "0.65 eV"}}, "failed": {"barrier for electrons": "an error in a change of 1.63 eV, against a bar of 0.50 and 1.60 for predicting no change"}}, "known_limit": "Against 12 measured cases on GaN and SiC, ten of this method's conduction edges were within about 0.8 eV, as often high as low. MgO's was about 3 eV too low, and that of an oxide of Al and Ti 1.5 eV too high. So a change in the barrier for electrons between insulators was no better than predicting none.", "caveats": ["By our own rule, a cell is partly crystallised if its cations' strongest Bragg peak is over half a perfect crystal's. Glassy ones have 0.15 to 0.4 of it, and some lie between.", "The hybrid's gaps of these glasses can miss those of real films by about 2 eV either way. Silica's is 9.9 eV against a measured 8.9 (Afanas'ev and Stesmans, 2000), and MgO's barriers on GaN are 2.3 eV for holes and 0.1 for electrons, against a measured 1.2 and 2.8 (Supardan and colleagues, 2019)."], "percent_of_stacks_with_a_gap": 100.0, "channel_gap_ev": 3.154, "values": {"electron_barrier_ev": 1.846, "hole_barrier_ev": 1.092, "insulator_gap_ev": 6.093, "density_g_cm3": 4.629, "optical_permittivity": 3.567}, "standard_errors_of_sampling": {"electron_barrier_ev": 0.148, "hole_barrier_ev": 0.132, "insulator_gap_ev": 0.096, "density_g_cm3": 0.046, "optical_permittivity": 0.025}, "partly_crystallised_but_counted_with_the_rest": {"stacks": "0 of 10", "cells_of_the_glass": "0 of 6"}, "definitions": "The barrier for holes is the channel's valence edge less the insulator's, and that for electrons is the insulator's conduction edge less the channel's. By our own rule, the glass's valence edge passes over one filled level for every 20 anions, which in oxides usually puts it 0.2 to 0.7 eV under the highest, and with nitrogen can put it further. Its conduction edge passes over up to as many empty levels that are spread over fewer than ten atoms.", "run_times": ["r²SCAN and HSE06 on the channel's crystal in our DFT code (4 atoms): 11 s on 16 vCPUs (Intel Xeon).", "melt, quench and vibrations of the glass with PET-MAD, 6 runs (100 atoms): 1,628 to 1,835 s each on 4 vCPUs (AMD EPYC, Intel Xeon).", "r²SCAN relaxation of the glass in our DFT code, 6 runs (100 atoms): 88 to 340 s each on 16 vCPUs (AMD EPYC, Intel Xeon).", "levels of the glass in our DFT code, once with HSE06 and twice with dielectric-dependent PBE0, 6 runs (100 atoms): 212 to 380 s each on 16 vCPUs (AMD EPYC, Intel Xeon).", "melt and quench of the insulator on the channel with PET-MAD, 10 runs (287 atoms): 1,288 to 1,955 s each on 16 vCPUs (AMD EPYC).", "r²SCAN relaxation of the stack in our DFT code, 10 runs (377 atoms): 424 to 1,446 s each on 16 vCPUs (AMD EPYC, Intel Xeon)."]}